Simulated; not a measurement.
{"formula": "Pb2Ti3O8", "space_group": "C2/m", "property": "barrier to an ion's migration", "of": {"ion": "Pb", "charge": 2, "mechanism": "vacancy", "path": "the easiest"}, "method": {"name": "HSE06 in a supercell, on paths from nudged elastic bands in the learned potential PET-MAD", "program": "The DFT code, with UPET 0.3.1 and ASE 3.30 for the paths", "known_error": "In our tests on 21 barriers of charged defects in insulators, nearly all of them vacancies, HSE06 missed the measured one by 0.16 eV on average and was too low in 17, where r²SCAN missed by 0.13 eV."}, "notes": ["The barrier is the least energy, above the lowest form of one isolated vacancy, at which the hops that were found join into an endless path. The energy to make the vacancy, its binding to other defects, and zero-point motion are left out.", "The potential's own figures and the size corrections come from structures that the learned potential PET-MAD relaxed and DFT didn't. The potential was trained on r²SCAN, and has no notion of charge.", "Each energy has its own size correction, for the strain between the defect and its periodic copies, which the potential finds in a cell of 312 atoms. By a sum over point charges, the charge's interaction with its copies makes the barrier too high by about 1.0 eV divided by the static permittivity, which wasn't calculated.", "HSE06 samples the supercell's whole zone with one special k-point.", "The search follows a limited number of forms and hops, and can miss a lower path.", "Fixed settings of the search for hops, unless a run says otherwise: BFGS relaxes the defect's forms to 0.015 eV/Å or for 150 steps, whichever comes first. Each hop is first relaxed halfway along, in up to 5 of the roomiest ways past the atoms in between. Only hops that may bear on a barrier, and a few more, get a band, by one of those ways. Another way gets one only if its middle lies below that band's top, so a lower way can be missed. A band starts with 5 to 9 images between its ends, and has springs of 1 eV/Å² and the improved tangent. FIRE moves it to 0.3 eV/Å or for 25 steps, and then, with its top image climbing and looser limits for the others, to 0.04 eV/Å or for 80 steps. A band that passes a resting place is split there. A top image that hasn't settled is then moved on its own, by BFGS. A hop is given up if its ends relax to other places, if over 0.12 eV/Å is left on its top image, or if an atom jumps over 2.2 Å between images. In a larger cell BFGS relaxes each form and saddle to 0.01 eV/Å or for 110 steps, with a saddle kept from moving along its unstable mode, or along its band if none is found. It counts as lost there if its fastest atom's distance to one of its 4 nearest neighbours changes by over 0.3 Å. Any band still running 120 minutes into the search is stopped, and so is any relaxation at 180 minutes.", "Fixed settings of the denser bands in PET-MAD: up to 12 hops that still have no saddle, and may decide the easiest path or the barrier that was asked for, get such bands from two starts, and keep the lower. Those have 7 to 35 images between their ends, whatever number the run has set, and springs of 5 eV/Å². FIRE moves them whole for up to 250 steps, and only then do their top images climb, by BFGS. They are given up 220 minutes into the search, and in this potential the search's other two limits on time are 180 minutes longer than usual.", "Fixed settings of DFT's correction of a hop: it takes up to 10 quasi-Newton steps, which start from the potential's force constants and move no atom over 0.2 Å. They end once the next is predicted to change the energy by under 0.02 eV, or 0.06 after the last that is allowed, and that change is added. A saddle whose first forces reach 0.15 eV/Å (rms) is also tested by a step off it, if any step is left. HSE06 takes its own such steps after the semilocal functional's, from that one's geometry and force constants wherever it has settled the cell.", "The values leave out spin–orbit coupling.", "The remaining notes are on the crystal's structure and ground state.", "The gap in r²SCAN+rVV10 is typically 20 to 30% too narrow, by our tests."], "structure": {"cell": {"a": 12.214, "b": 5.999, "c": 5.133, "beta": 109.71}, "sites": [["Pb", "4i", 0.2933, 0, 0.8368], ["Ti", "2a", 0, 0, 0], ["Ti", "4h", 0, 0.2591, 0.5], ["O", "4i", 0.0874, 0, 0.3974], ["O", "4i", 0.4022, 0, 0.5365], ["O", "8j", 0.0905, 0.2273, 0.8908]], "relaxed_in": "r²SCAN+rVV10", "starting_structure": "a calculated one, made by putting other elements into a structure from the Materials Project or the Crystallography Open Database and relaxing it with the learned potential PET-OMat"}, "values": {"barrier_eV": 1.01, "path_crosses_the_crystal": "along b", "hops_calculated_in_DFT": [{"between": "two Pb sites", "length_Å": 4.43, "saddle_above_the_lowest_form_eV": 1.01}], "neighbours_of_the_moving_ion": {"at_the_limiting_saddle": "4 O at 2.40 to 2.46 Å, 2 more O at 3.06 Å and 4 Ti at 3.29 to 3.66 Å", "nearest_other_atom_there": "O at 3.32 Å", "nearest_O_there_had_they_not_moved": "2.35 to 2.40 Å", "nearest_O_when_it_is_on_its_lattice_site": "3 at 2.30 to 2.35 Å"}, "size_correction_in_the_barrier_eV": 0.03, "by_the_learned_potential_alone": {"barrier_eV": 0.97, "energies_along_the_limiting_hop_without_size_correction_eV": [0.0, 0.36, 0.59, 0.66, 0.94, 0.7, 0.62, 0.36, 0.02], "limiting_hop_bows_by_Å": 0.3}}, "ground_state": {"method": "r²SCAN+rVV10", "program": "dft", "energy_above_hull_meV_per_atom": 39, "magnetic_order": "none"}, "notes_on_the_results": {"notes": ["The supercell has 78 atoms and repeats every 10.3 Å, with the crystal's lattice held. The vacancy is made by removing Pb²⁺, against a uniform background charge, so no polaron goes with it. The lattice is r²SCAN+rVV10's, and HSE06's own could give another barrier. Nothing is added to HSE06 for the dispersion forces that the ground state's method has. The potential has no notion of charge, so its own energies may be those of another charge.", "For comparison, r²SCAN+rVV10 by the DFT code puts the limiting saddle 1.03 eV above the same form of the vacancy, with the same correction for the cell's size, where HSE06 has 1.01.", "On the vacancy as r²SCAN+rVV10 had relaxed it, HSE06 found forces of 0.22 eV/Å (rms), and took 1 step, which moved atoms by up to 0.05 Å. On the saddle as r²SCAN+rVV10 had relaxed it, HSE06 found forces of 0.22 eV/Å (rms), and took 1 step, which moved atoms by up to 0.05 Å.", "Of 5 candidate hops, the potential has a finished band for 3. With no correction for the cell's size, it has the limiting hop's top at 0.94 eV. The lowest hops that this calculation left to the potential are one of 4.75 Å in the ac plane, with its top at 1.15 eV; one of 3.76 Å, at 1.18 eV. Those with no finished band include one of 5.13 Å along c, whose roughly relaxed middle lies at 2.23 eV.", "In the supercell the potential has 0.94 eV for the saddle that limits its own easiest path, and on the same structures, with no atom moved, a second potential, PET-OMat, has 0.84 eV."]}, "run_times": {"this_property": ["HSE06 single point, 6 runs: from 12 s (13 atoms, 30 k-points) to 55 s (77 atoms, 1 k-point, charged cell) on 16 vCPUs (AMD EPYC), summing to 4.5 min.", "r²SCAN+rVV10 single point, 5 runs: from 7 s (13 atoms, 30 k-points) to 37 s (77 atoms, 1 k-point, charged cell) on 4 vCPUs (AMD EPYC), summing to 2.4 min.", "The learned potential PET-MAD, relaxations and nudged elastic bands for a vacancy's hops, then single points of the smaller cell in PET-OMat (77 atoms, at least 3 paths, minima and saddles relaxed again with 311 atoms): 9.1 min on 16 vCPUs (AMD EPYC).", "The learned potential PET-MAD, finite-difference Hessian to precondition DFT's steps, 2 runs (77 atoms): 62 to 63 s each on 4 vCPUs (AMD EPYC).", "Together these used 3.9 vCPU-hours."]}}